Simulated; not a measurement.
{"formula": "CuInZrSe3", "space_group": "Cmcm", "property": "point defect", "of": {"defect": "Zr on Cu's site"}, "method": {"name": "r²SCAN supercell at one k-point, searched from several starting structures in PBEsol, corrected for its size, and set against HSE06's band edges", "program": "VASP 6.6.1, with our DFT code for the band edges and the permittivity, our DFT code for the search for higher spins, and pydefect 0.10.1 for the correction"}, "notes": ["The remaining notes are on the crystal's structure and ground state.", "r²SCAN puts Cu's and Ag's filled d levels too high, so such a compound's gap is typically 0.6 to 1.1 eV too narrow, and can close."], "caution": "Some of these results are doubtful; see the notes after them.", "values": {"host_band_gap_eV": 0.79, "stable_charges": [3, 2, 1, 0], "further_charges_may_be_stable": true, "transition_levels": [{"charges": "+3/+2", "above_valence_band_eV": 0.55, "below_conduction_band_eV": 0.24}, {"charges": "+2/+1", "above_valence_band_eV": 0.68, "below_conduction_band_eV": 0.11}, {"charges": "+1/0", "above_valence_band_eV": 0.79, "below_conduction_band_eV": 0.0, "kind": "shallow donor"}], "formation_energy_with_fermi_level_at_valence_band_top_eV": {"+3": 0.13, "+2": 0.69, "+1": 1.36, "0": 2.15}, "formation_energy_with_fermi_level_in_mid_gap_eV": 1.31, "growth_for_these_energies": {"favours_the_defect": "most", "chemical_potentials_from_elements_at_0_K_eV": {"Zr": -2.26, "Cu": 0.0}, "in_equilibrium_with": ["the phases into which the crystal would decompose, in its place", "elemental Cu", "solid InSe from the Materials Project", "solid ZrSe₂ from the Materials Project", "solid Cu₇In₃ from the Materials Project"]}, "opposite_growth": {"chemical_potentials_from_elements_at_0_K_eV": {"Zr": -2.99, "Cu": 0.0}, "in_equilibrium_with": ["the phases into which the crystal would decompose, in its place", "elemental Cu", "solid InSe from the Materials Project", "solid ZrSe₂ from the Materials Project", "solid CuInSe₂ from the Materials Project"], "adds_to_formation_energy_eV": 0.73}, "unpaired_electrons": {"+3": 0, "+2": 1, "+1": null}, "capture_of_a_carrier": {"charge_before": 2, "captures": "hole", "zero_phonon_line_eV": 0.55, "relaxation_energy_eV": null, "mean_phonon_energy_meV": null, "huang_rhys_factor": null, "classical_barrier_to_nonradiative_capture_eV": null, "emission_peak_if_radiative_eV": null, "emission_width_at_300_K_eV": null}}, "structure": {"cell": {"a": 3.845, "b": 14.425, "c": 10.137}, "sites": [["Cu", "4c", 0, 0.4647, 0.25], ["In", "4c", 0, 0.749, 0.25], ["Zr", "4a", 0, 0, 0], ["Se", "4c", 0, 0.0691, 0.25], ["Se", "8f", 0, 0.3716, 0.0532]], "relaxed_in": "r²SCAN", "starting_structure": "a calculated one from the Alexandria database"}, "ground_state": {"method": "r²SCAN", "program": "our DFT code", "energy_above_hull_meV_per_atom": 51, "magnetic_order": "none"}, "notes_on_the_results": {"notes": ["Charges from +3 to +1 were calculated, in a supercell of 60 atoms whose images lie 10.1 Å apart. There, at one mean-value k-point, away from Γ, VASP relaxed twelve defect structures with PBEsol, and then, with r²SCAN, the best at each charge that the defect held. A relaxation stops, often at its first step in the second functional, once it is predicted to gain under 4 meV more in the first or 8 meV in the second, and that gain is counted. One that runs out of steps may have up to 50 meV left. The size correction (after Kumagai and Oba) uses a static permittivity of 40 to 75 by axis, from our DFT code's perturbation theory with r²SCAN. That functional gives this crystal a direct gap of only 0.44 eV, so the permittivity is a rough one, from a coarse k-mesh that avoids the points of high symmetry.", "Aligned by the mean electrostatic potential, HSE06's valence-band top lies 0.23 eV below r²SCAN's, and its conduction-band bottom 0.11 eV above r²SCAN's, whose gap is 0.44 eV with the supercell's settings. Unless it is said below, a deep level stays put while those edges move, so its depth changes by that edge's shift.", "The level (+1/0) is shallow: no supercell had that charge, and a hydrogen-like model with a calculated band mass of 0.51 free-electron masses binds it by under 0.01 eV.", "At a charge of +3, it has 4 Se at 2.50 to 2.54 Å, where Cu had 4 Se at 2.40 to 2.44 Å, and lies 0.5 Å off the site. At a charge of +2, with one unpaired electron and 71% of the atoms' spin on four Zr, it has 4 Se at 2.55 Å, where Cu had 4 Se at 2.40 to 2.44 Å. At a charge of +1, it has 4 Se at 2.57 Å, where Cu had 4 Se at 2.40 to 2.44 Å.", "These energies put the crystal 51 meV per atom above its competing phases of other formulas, so it is taken as level with them, which narrows the chemical potentials' range or fixes them.", "Where a closed shell's last filled and first empty orbitals lay close in energy and were at least partly localised, our DFT code relaxed it in r²SCAN both without spin and as a triplet. For the charge of +1, where they lay 0.19 eV apart, the triplet puts an electron into the conduction band, and so isn't counted as a state of the defect; its total energy is 0.06 eV lower than the closed shell's. With the true, wider gap the defect might hold such a triplet, so the spin at +1 is unsure in r²SCAN. No state with opposed spins and no net moment was sought.", "At a charge of +2 the defect can capture a hole from the valence-band top, which frees 0.55 eV. The energy that the atoms then give to phonons is uncertain, since before they move the captured carrier may lie partly in a band, so it isn't given, and nor is what follows from it. Any error in HSE06's gap passes into these energies. Transitions within Zr's own d or f shells weren't calculated.", "Where Zr has a partly filled d or f shell, its levels are less sure, since r²SCAN misplaces such a shell. No run was made at a charge of 0, so a deeper state there isn't ruled out. No run was made at a negative charge, since the search stops where PBEsol shows no level of the defect's own for more electrons, so such a state isn't ruled out.", "No growth is in equilibrium with so unstable a crystal. Its own atoms' chemical potentials are on average 0.05 eV higher than those that are used, and one element's may be many times that, which would shift the formation energies, but not the levels.", "The charge +2 is stable by only 0.06 eV, which is within this method's error, so it may not be stable at all. Each charge's spin was chosen at a k-point that splits degenerate levels, and in PBEsol unless another came close there or a triplet was run as above, so a higher one may be the true one. Only the nearest neighbours are listed, so longer bonds may be left out."], "on_the_method": {"known_error": "This sort of defect wasn't checked systematically, but donors' levels deeper than 0.1 eV were 0.4 eV from measured ones on average, and anion vacancies' 0.6 eV; formation energies were 0.5 eV off for Schottky and Frenkel pairs, nearly all in halides, and a like calculation of neutral oxygen vacancies was 0.8 eV off."}}, "run_times": {"this_property": ["Our DFT code, r²SCAN single point, 2 runs (12 atoms): 12 s (48 k-points) and 21 s (144 k-points) on 4 vCPUs (AMD EPYC).", "Our DFT code, HSE06 single point with band energies (12 atoms, 81 k-points, bands at 4 k-points): 4.2 min on 16 vCPUs (AMD EPYC).", "Our DFT code, HSE06 single point (12 atoms, 81 k-points): 1.8 min on 16 vCPUs (AMD EPYC).", "Our DFT code, r²SCAN single point with band energies (12 atoms, 80 k-points, bands at 4 k-points): 17 s on 4 vCPUs (AMD EPYC).", "Our DFT code, r²SCAN DFPT permittivity and Born charges with their ground state (12 atoms, 48 k-points): 4.4 min on 16 vCPUs (AMD EPYC).", "Our DFT code, r²SCAN DFPT Γ-point phonons with their ground state (12 atoms, 48 k-points): 22 min on 16 vCPUs (AMD EPYC).", "pydefect, finite-size charge corrections, 20 runs: 2 to 4 s each on 4 vCPUs (AMD EPYC), summing to 51 s.", "Our DFT code, r²SCAN relaxation of a supercell's atoms, to compare its spins, 2 runs (60 atoms, 1 k-point): 3.3 min (2 steps) and 10 min (spin-polarised, 5 steps) on 4 vCPUs (Intel Xeon).", "Its runs, timed or not, include those on the perfect crystal, and any on an element, but not those behind its hull of competing phases."]}}